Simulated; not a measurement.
{"formula": "ZnHfN2", "space_group": "P3m1", "property": "relaxed structure and formation energy", "method": {"name": "r²SCAN", "program": "dft", "known_error": "On compounds other than oxides and halides in our tests, it missed measured formation enthalpies by 0.06 eV per atom and volumes by 1.6% on average."}, "notes": ["A learned potential took the relaxation's first steps, and DFT finished it. No distortion of lower symmetry was looked for, except any that an order of spins or orbitals brings, so the crystal may be unstable against one.", "The values with spin–orbit coupling rest on a further run, with no atom moved. All the others leave it out.", "The hull is built from a list of measured and predicted phases of these elements, in the same method. Most of those were relaxed by a learned potential and then loosely by DFT, which in a few left the potential's cell as it was.", "In our tests the cohesive energies of 22 transition metals missed by 0.4 eV per atom on average, and a compound carries its elements' errors in proportion.", "A label such as N1 counts that element's sites, in the structure's order.", "The formation energy is relative to hcp Zn, hcp Hf and N₂ molecules.", "The relaxed crystal is itself among the listed phases, one from the Materials Project.", "The gap in r²SCAN is typically 20 to 30% too narrow, by our tests."], "caution": "Some of these results are doubtful; see the notes after them.", "structure": {"cell": {"a": 3.246, "c": 5.281}, "sites": [["Zn", "1a", 0, 0, 0], ["Hf", "1b", "1/3", "2/3", 0.4493], ["N", "1a", 0, 0, 0.6345], ["N", "1c", "2/3", "1/3", 0.1946]], "relaxed_in": "r²SCAN", "before_relaxation": {"source": "a calculated one from the Materials Project", "space_group": "P3m1", "cell": {"a": 3.239, "c": 5.279}, "sites": [["Zn", "1a", 0, 0, 0], ["Hf", "1b", "1/3", "2/3", 0.4495], ["N", "1a", 0, 0, 0.6338], ["N", "1c", "2/3", "1/3", 0.1964]]}}, "values": {"formation_energy_eV_per_atom": -1.174, "energy_above_hull_meV_per_atom": 0, "cohesive_energy_eV_per_atom": 5.53, "band_gap_eV": 2.64, "gap_is_direct": false, "least_direct_gap_eV": 2.93, "density_g_per_cm3": 9.37, "volume_Å3_per_atom": 12.05, "magnetic_order": "none", "formation_energy_with_spin_orbit_eV_per_atom": -1.173, "band_gap_with_spin_orbit_eV": 2.6, "least_direct_gap_with_spin_orbit_eV": 2.9, "dimensions_of_bonding": 3, "is_polar": true, "nearest_neighbours_Å": {"Zn–N": 1.93, "Hf–N": 2.11}, "neighbours": {"Zn": "4 N (1 at 1.93 and 3 at 2.14 Å) and 3 Hf at 3.02 Å [ZnN₄ tetrahedron, uneven bonds, angles 99 to 119°]", "Hf": "6 N (3 at 2.11 and 3 at 2.31 Å), 3 Zn at 3.02 Å and 6 Hf at 3.25 Å [HfN₆ octahedron, angles 85 to 100°]", "N1": "1 Zn at 1.93 Å and 3 Hf at 2.11 Å", "N2": "3 Zn at 2.14 Å and 3 Hf at 2.31 Å"}, "shortest_distances_of_other_pairs_Å": {"Zn–Zn": 3.25}, "lowest_mixture_of_other_formulas": [{"formula": "Hf3N4", "space_group": "Pnma", "share_of_atoms": 0.583, "formation_energy_eV_per_atom": -1.873, "structure_is_from": "the Materials Project"}, {"formula": "Zn3N2", "space_group": "Ia-3", "share_of_atoms": 0.417, "formation_energy_eV_per_atom": -0.029, "structure_is_from": "the Materials Project"}], "energy_above_that_mixture_meV_per_atom": -69}, "notes_on_the_results": {"notes": ["Learned potentials relaxed some other structures of this formula and put them higher, and DFT didn't calculate them, so one may still be lower. The nearest is in space group Pnma, and is estimated to lie about 55 meV per atom higher.", "No moments survive from a start with parallel spins.", "The band gap is indirect, from Γ to a point near k = (0, 0.38, 0.38). The least direct gap lies at Γ. Here k is in the reciprocal axes of the conventional cell."]}, "run_times": {"relaxation_and_ground_state": ["The learned potential PET-MAD, first guess at the structure, which DFT may not use (4 atoms): 10 s on 4 vCPUs (AMD EPYC).", "r²SCAN single point, 3 runs (4 atoms): from 4 s (240 k-points, spin-polarised) to 5 s (972 k-points) on 4 vCPUs (AMD EPYC), summing to 13 s.", "r²SCAN relaxation (4 atoms, 240 k-points, 6 steps): 12 s on 4 vCPUs (Intel Xeon 6975P-C).", "r²SCAN single point with band energies, 2 runs (4 atoms, 240 k-points): 5 s (bands at 19 k-points) and 6 s (bands at 174 k-points) on 4 vCPUs.", "r²SCAN+SOC single point with band energies (4 atoms, 144 k-points, bands at 9 k-points): 12 s on 4 vCPUs (AMD EPYC).", "Together these used 3.9 vCPU-minutes."]}}